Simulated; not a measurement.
{"formula": "Cs2PaF7", "space_group": "C2/c", "property": "surface energy and band edges", "of": {"face": "(0 0 1)", "termination": "F, with F at 0.33 Å and Cs at 0.64 Å beneath it as cut"}, "method": {"name": "r²SCAN on a slab, with HSE06 for the band edges that are marked so", "program": "dft", "known_error": "In our tests on ten faces, ionisation energies were on average 0.4 eV off in HSE06 and 0.8 in r²SCAN, and up to 1.1 and 1.7 too low (MgO), and seven faces' affinities 0.3 and 0.4 eV off on average, and up to 0.9 and 1.2; the surface energy is untested."}, "notes": ["The cut breaks 15.1 Cs–F (3.00 to 3.18 Å) and 3.8 Pa–F (2.57 Å) bonds per nm², for the two new faces together.", "The slab is bare and stoichiometric. A learned potential (PET-OMat) chose its cut and starting positions, from which r²SCAN relaxed it, with its middle held. A reconstruction may have been missed.", "The remaining notes are on the crystal's structure and ground state.", "Few compounds of Pa have been made, so a missing competing phase is likelier than usual.", "Where empty 5f levels set the gap, that in r²SCAN can be far narrower than a hybrid functional's, and we haven't tested it against measurement.", "With spin–orbit coupling a gap in r²SCAN is usually too narrow, so it needn't be nearer the real one than the gap without."], "structure": {"cell": {"a": 14.459, "b": 7.305, "c": 8.3, "beta": 122.63}, "sites": [["Cs", "8f", 0.1703, 0.0122, 0.1197], ["Pa", "4e", 0, 0.4693, 0.25], ["F", "4e", 0, 0.1653, 0.25], ["F", "8f", 0.0688, 0.3778, 0.0752], ["F", "8f", 0.1052, 0.3002, 0.7882], ["F", "8f", 0.1626, 0.38, 0.4725]], "relaxed_in": "r²SCAN", "starting_structure": "a measured one from the Crystallography Open Database", "slab": {"atoms": 60, "thickness_A": 21.0, "surface_cell": {"a": 7.3, "b": 8.1, "gamma": 116.8}}}, "values": {"surface_energy_J_per_m2": 0.2, "ionisation_energy_eV": 8.23, "electron_affinity_eV": 3.62, "ionisation_energy_hse06_eV": 9.29, "electron_affinity_hse06_eV": 3.01, "gap_at_face_eV": 4.61, "tensile_surface_stress_averaged_over_directions_N_per_m": 0.4, "outer_atoms_move_out_from_slab_middle_A": {"F": 0.04}}, "ground_state": {"method": "r²SCAN", "program": "dft", "energy_above_hull_meV_per_atom": 0, "magnetic_order": "none"}, "notes_on_the_results": {"notes": ["The values leave out spin–orbit coupling, which takes the crystal's gap from 4.61 to 4.34 eV, and can move both band edges."]}, "run_times": {"this_property": ["The learned potential PET-OMat, first guess at the structure, which DFT may not use (20 atoms): 13 s on 4 vCPUs (AMD EPYC).", "The learned potential PET-OMat, screening and relaxations of candidate slabs, 4 runs: from 1.8 min (at most 128 atoms, 1 face) to 13 min (at most 128 atoms, 15 faces) on 16 vCPUs, summing to 23 min.", "r²SCAN relaxation in a fixed cell, 6 runs (6 k-points, cell with vacuum): from 26 s (40 atoms, 7 steps) to 86 s (100 atoms, 6 steps) on 16 vCPUs (AMD EPYC), summing to 4.4 min.", "r²SCAN single point, 7 runs (cell with vacuum): from 10 s (40 atoms, 4 k-points) to 46 s (100 atoms, 6 k-points) on 16 vCPUs (AMD EPYC), summing to 2.9 min.", "r²SCAN single point, 5 runs: from 21 s (20 atoms, 36 k-points) to 53 s (60 atoms, 2 k-points, cell with vacuum) on 4 vCPUs (AMD EPYC), summing to 2.6 min.", "r²SCAN single point with band energies, 3 runs (cell with vacuum): from 41 s (60 atoms, 9 k-points, bands at 20 k-points) to 83 s (100 atoms, 6 k-points, bands at 14 k-points) on 16 vCPUs (AMD EPYC), summing to 2.9 min.", "r²SCAN single point with band energies, 2 runs (20 atoms, bands at 1 k-point): 14 s (16 k-points) and 16 s (3×3×3 k-mesh) on 4 vCPUs (AMD EPYC).", "HSE06 single point with band energies (20 atoms, 16 k-points, bands at 3 k-points): 92 s on 16 vCPUs (AMD EPYC).", "HSE06 single point, 3 runs (cell with vacuum): from 8.2 min (40 atoms, 4 k-points) to 23 min (60 atoms, 2 k-points) on 16 vCPUs (AMD EPYC), summing to 41 min.", "Together these used 20 vCPU-hours.", "These runs were for 3 cuts of its faces together."]}}